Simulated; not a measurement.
{"formula": "Ag3In4", "space_group": "P-3", "property": "electric field gradients and quadrupole couplings", "method": {"name": "r²SCAN", "program": "dft", "known_error": "In our tests on 74 crystals, 83 quadrupole couplings of various elements lay typically 10% from the measured ones, and within 25% four times in five, though small ones can be far off."}, "notes": ["The gradients are for atoms at rest. Vzz is the tensor's principal value of largest size. A coupling is the size of eQVzz/h, for the isotope's tabulated quadrupole moment Q (Stone, IAEA, INDC(NDS)-0833, 2021). A site's number counts its element's sites in the structure's order.", "Spin–orbit coupling is left out, which can move the gradients at and beside In. In our tests it moved some heavy elements' by next to nothing, and Bi's in Bi₂Se₃ by over half."], "caution": "Some of these results are doubtful; see the notes after them.", "values": {"sites": {"Ag1": {"Vzz_1e21_V_per_m2": 5.66, "asymmetry": 0.0}, "Ag2": {"Vzz_1e21_V_per_m2": 6.87, "asymmetry": 0.0}, "Ag3": {"Vzz_1e21_V_per_m2": 5.13, "asymmetry": 0.61}, "In1": {"Vzz_1e21_V_per_m2": 8.09, "asymmetry": 0.2, "Vzz_axis": "at 67° to its shortest bond (to Ag)", "isotope": "115In", "quadrupole_coupling_size_MHz": 151, "highest_NQR_line_MHz": 25.1}, "In2": {"Vzz_1e21_V_per_m2": -7.46, "asymmetry": 0.36, "Vzz_axis": "at right angles to c (towards a neighbouring Ag)", "isotope": "115In", "quadrupole_coupling_size_MHz": 139, "highest_NQR_line_MHz": 23.0}}}, "structure": {"cell": {"a": 12.174, "c": 3.592}, "sites": [["Ag", "1a", 0, 0, 0], ["Ag", "2d", "1/3", "2/3", 0.2861], ["Ag", "6g", 0.1276, 0.4217, 0.2663], ["In", "6g", 0.0254, 0.7877, 0.2452], ["In", "6g", 0.127, 0.6246, 0.7803]], "relaxed_in": "r²SCAN", "starting_structure": "a calculated one from the Alexandria database"}, "ground_state": {"method": "r²SCAN", "program": "dft", "energy_above_hull_meV_per_atom": 63, "magnetic_order": "none"}, "notes_on_the_results": {"notes": ["By Löwdin's projections, In1's p orbital along the axis of Vzz holds 0.58 electrons, and the two across it 0.72 each on average; In2's p orbital along the axis of Vzz holds 0.78 electrons, and the two across it 0.67 each on average. These counts move charge from anions to cations, so they compare only between sites with like neighbours, and to about 0.03 electron. In our tests an imbalance of under 0.2 electron followed the gradient poorly.", "At Ag1, Ag2 and Ag3, a coarser mesh of k-points may change the gradient by up to a quarter, or by 0.04 × 10²¹ V/m² where it is small."]}, "run_times": {"this_property": ["r²SCAN single point with electric field gradients, 2 runs (21 atoms): 33 s (224 k-points) and 88 s (405 k-points) on 16 vCPUs (Intel Xeon).", "r²SCAN single point (21 atoms, 224 k-points): 51 s on 16 vCPUs (Intel Xeon).", "Together these used 46 vCPU-minutes."]}}